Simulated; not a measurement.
{"formula": "TbRhO3", "space_group": "Pnma", "property": "surface energy and band edges", "of": {"face": "(0 1 0)", "terminations": ["O, with Rh at 0.45 Å beneath it as cut", "TbO, with O at 1.44 Å beneath it as cut"]}, "method": {"name": "r²SCAN on a slab", "program": "our DFT code"}, "notes": ["The cut breaks 19.9 Tb–O (2.28 to 2.66 Å) and 6.6 Rh–O (2.04 Å) bonds per nm², for the two new faces together.", "The slab's two sides differ, so its energy and stress are their means, and any pair of numbers is in the order of the terminations.", "The slab is bare and stoichiometric. A learned potential (PET-OMat) chose its cut.", "The remaining notes are on the crystal's structure and ground state.", "Tb is calculated as trivalent, with its 4f electrons held in the core, so their moment and levels are left out. Its PAW file is pslibrary's, regenerated with an added f projector that was set by agreement with VASP.", "Tb's filled 4f level can really lie above the anions' bands, and narrow the gap greatly.", "In our tests on compounds of Rh, Ir, Pd, Pt or Au with oxygen or a halogen, the gap in r²SCAN was typically 30 to 50% narrower than HSE06's, which may itself be too wide."], "caution": "Some of these results are doubtful; see the notes after them.", "values": {"mean_surface_energy_J_per_m2": null, "ionisation_energy_eV": null, "electron_affinity_eV": null}, "structure": {"cell": {"a": 5.774, "b": 7.596, "c": 5.228}, "sites": [["Tb", "4c", 0.0844, 0.25, 0.4696], ["Rh", "4a", 0, 0, 0], ["O", "4c", 0.4519, 0.25, 0.6298], ["O", "8d", 0.191, 0.5599, 0.6772]], "relaxed_in": "r²SCAN", "starting_structure": "a measured one from the Crystallography Open Database", "slab": {"atoms": 60, "thickness_A": 22.8, "surface_cell": {"a": 5.23, "b": 5.77, "gamma": 90.0}}}, "ground_state": {"method": "r²SCAN", "program": "our DFT code", "energy_above_hull_meV_per_atom": 0, "magnetic_order_without_4f_moments": "none"}, "notes_on_the_results": {"notes": ["As cut, the slab has an electric field inside, from a polar cut or from charge that passes between its sides, and it wasn't relaxed. Another termination of this face needn't have one. Such a field tilts a slab's levels, and makes its energy depend on its thickness. So its figures are unreliable, and none is given as a value."], "on_the_method": {"known_error": "None applies, since it gives no value."}}, "run_times": {"this_property": ["The learned potential PET-OMat, first guess at the structure, which DFT may not use (20 atoms): 12 s on 4 vCPUs (Intel Xeon).", "The learned potential PET-OMat, screening and relaxations of candidate slabs, 4 runs (at most 128 atoms): from 1.8 min (1 face) to 9.3 min (14 faces) on 16 vCPUs (AMD EPYC), summing to 16 min.", "Our DFT code, r²SCAN relaxation in a fixed cell, 6 runs (cell with vacuum): from 24 s (40 atoms, 9 k-points, 5 steps) to 46 s (60 atoms, 20 k-points, 6 steps) on 16 vCPUs (AMD EPYC), summing to 3.3 min.", "Our DFT code, r²SCAN single point, 9 runs: from 19 s (40 atoms, 20 k-points, cell with vacuum) to 15 min (60 atoms, 110 k-points, cell with vacuum) on 16 vCPUs, summing to 20 min.", "Our DFT code, r²SCAN single point, 7 runs: from 13 s (20 atoms, 4×4×4 k-mesh) to 42 s (40 atoms, 12 k-points, cell with vacuum) on 4 vCPUs, summing to 3.5 min.", "Our DFT code, r²SCAN single point with band energies, 3 runs (60 atoms, cell with vacuum): from 56 s (20 k-points, bands at 22 k-points) to 2.7 min (30 k-points, bands at 28 k-points) on 16 vCPUs, summing to 4.7 min.", "Our DFT code, r²SCAN single point with band energies, 2 runs (20 atoms, bands at 1 k-point): 9 s (36 k-points) and 12 s (90 k-points) on 4 vCPUs (AMD EPYC).", "Our DFT code, HSE06 single point with band energies (20 atoms, 90 k-points, bands at 3 k-points): 4.3 min on 16 vCPUs (AMD EPYC).", "Our DFT code, HSE06 single point, 3 runs (40 atoms, cell with vacuum): from 8.8 min (9 k-points) to 15 min (12 k-points) on 16 vCPUs (AMD EPYC), summing to 36 min.", "Together these used 23 vCPU-hours.", "These runs were for 4 cuts of its faces together."]}}